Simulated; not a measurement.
{"material": "Pnma YScO₃(110) on P6₃mc MoN(11-20)", "what": "A dielectric film's permittivity, and the inverse capacitance of its ideal interface, calculated in r²SCAN+rVV10", "check_against_measurements": "The interface capacitance from this method failed its check against measurements, so it is only an ideal, abrupt interface's and shouldn't be taken for a real device's. On six measured capacitors it did worse than guessing, being about 60 m²/F too low for two of amorphous Al₂O₃, for which sapphire stood in, and from 7 too low to 9 too high for the others. The permittivities were far better than guessing, but also missed the bars that were set beforehand: the static one through a few crystals with soft modes, and the electronic one narrowly.", "cell": {"method": "Both lattices are from r²SCAN+rVV10 in VASP, and the electrode is strained to fit the film. This is the pair's smallest fit, whose faces needn't be those that would grow. The learned potential PET-MAD, with D3's dispersion, relaxed 64 placings and chose the endings and how the two lie. r²SCAN+rVV10 in our DFT code then relaxed the stack to 0.01 eV/Å, within any symmetry that it nearly had, and with the electrode's last 3 Å held where that potential left it. The DFT runs have no spin. It wasn't searched for unstable modes, and nothing tests whether the two would react.", "film": {"bulk_lattice_lengths_A": [5.715, 7.888, 5.417], "atoms": 100, "thickness_between_outer_atoms_A": 23.2, "plane_at_the_interface_before_relaxing": "1 O and 1 Y"}, "electrode": {"bulk_lattice_lengths_A": [5.733, 5.733, 5.637], "atoms": 64, "thickness_between_outer_atoms_A": 11.9, "plane_at_the_interface_before_relaxing": "2 Mo and 2 N", "strain_in_the_plane": "−1.9% and −3.9%"}, "shortest_distance_across": "2.10 Å, from the electrode's Mo to the film's O"}, "warnings": ["Some of these results are doubtful; see the notes after them."], "definitions": "The permittivity is along the film's normal. For a film of thickness t, 1/C per area is t/(ε ε₀) plus this one interface's inverse capacitance, and a capacitor's other interface adds its own. t counts from where the film would begin if all its atoms had the density of its middle, and each Å by which that plane is moved into the film adds 11.29/ε m²/F. A negative value only means that the film acts thinner than t. The added oxide thickness is the same quantity in Å of SiO₂. The electrode's imperfect screening is included. A small part of that, the Fermi level's rise within its bands, was worked out from its levels outside the program. Here t counts from 0.17 Å above the electrode's highest atom. Our DFT code's own output counts t from the input's dielectric_boundary, midway between the two sides, and lacks that small part, so it prints another value.", "with_relaxed_ions": {"method": "r²SCAN+rVV10, on 5×3 k-points with 0.15 eV of Gaussian smearing. A charged sheet over the film draws in 3×10¹² holes per cm², and the values come from a straight line through the potential's change in the film. The ions relax in its field, at 0 K, with the film free along its normal and in shear but clamped in its plane. Constant forces cancel those that the first relaxation left. Electrons were tried first, with frozen ions, and gave no value.", "program": "Our DFT code (PAW, 500 eV)", "known_error": "The permittivity was a median of 4% from measurements at room temperature, on 39 crystals, but four of the five measured above 30 came out 18 to 110% too high. The inverse capacitance failed its check, and in trials on about 40 stacks a thicker film, a tighter relaxation or an electrode's finer k-mesh moved it by up to 0.8 m²/F, but for one that then fell into another structure.", "warnings": ["Some of these results are doubtful; see the notes after them."], "errors_from_the_lines_bend_and_any_leak_alone": {"permittivity": 0.6, "inverse_capacitance_m2_per_F": 0.1}, "static_permittivity": 24.1, "inverse_interface_capacitance_m2_per_F": 0.0, "added_oxide_thickness_A": 0.0, "notes_on_the_results": {"warnings": ["The gate stack's results may be inaccurate because the permittivity varies by 2.7% near the middle of the film. Use a thicker film of one material."]}}, "with_frozen_ions": {"method": "r²SCAN+rVV10, on 5×3 k-points with 0.15 eV of Gaussian smearing. A charged sheet over the film draws in 3×10¹² holes per cm², and the values come from a straight line through the potential's change in the film. The ions are frozen. Electrons were tried first, with frozen ions, and gave no value.", "program": "Our DFT code (PAW, 500 eV)", "known_error": "The permittivity was 5% too high on average, against 36 measured crystals. This inverse capacitance wasn't compared with measurements. A k-mesh twice as fine moved it by up to 0.3 m²/F on ten electrodes. VASP repeated it within 0.5 on five of the six stacks that had a value in both codes.", "errors_from_the_lines_bend_and_any_leak_alone": {"permittivity": 0.01, "inverse_capacitance_m2_per_F": 0.08}, "electronic_permittivity": 4.36, "inverse_interface_capacitance_m2_per_F": -0.6, "added_oxide_thickness_A": -0.2}, "bulk_crystal": {"method": "The dielectric response of the film's bulk crystal in r²SCAN+rVV10, along the film's normal, at 0 K and in a fixed cell", "program": "our DFT code", "known_error": "Against measurements, the electronic value was 5% too high on average (41 crystals). The static one was a median of 5% off (43), but up to 60% too high where a mode is soft, and over three times too high in rutile.", "warnings": ["Some of these results are doubtful; see the notes after them."], "pressure_at_this_lattice_GPa": -0.9, "static_permittivity": 24.8, "electronic_permittivity": 4.36, "notes_on_the_results": {"warnings": ["The static dielectric tensor may be off by 0.1% because a polar mode is soft. Rerun with .accuracy('high') and without any SCF tolerance, then compare the two tensors."]}}, "structure": {"about": "As relaxed above. The first 100 atoms are the film's.", "cell_in_the_plane_A": [[5.417, 0.0], [0.0, 9.741]], "symbols": "Y O O O Sc Sc O Y O O O O Y O Sc Sc O Y O O O O Y O Sc Sc O Y O O O O Y O Sc Sc O Y O O O O Y O Sc Sc O Y O O O O Y O Sc Sc O Y O O O O Y O Sc Sc O Y O O O O Y O Sc Sc O Y O O O O Y O Sc Sc O Y O O O O Y O Sc Sc O O O Y Mo N N Mo Mo Mo Mo Mo N N N N Mo Mo N N N N Mo Mo Mo Mo Mo Mo N N N N Mo Mo N N N N Mo Mo Mo Mo Mo Mo N N N N Mo Mo N N N N Mo Mo Mo Mo Mo Mo N N N N Mo N N Mo", "positions_A": "5.35 3.90 41.01; 0.87 1.94 40.95; 3.27 3.68 40.85; 4.69 6.02 40.52; 2.89 5.48 39.85; 0.10 0.54 39.83; 1.11 4.33 39.26; 2.50 2.45 39.13; 2.06 7.16 39.11; 4.59 8.81 38.75; 1.67 0.40 38.69; 4.68 1.95 38.64; 5.44 6.74 38.54; 3.73 4.76 38.18; 5.41 3.70 37.54; 2.78 8.58 37.81; 1.64 2.62 37.04; 0.13 0.58 36.78; 0.70 5.48 36.73; 3.74 7.15 36.54; 1.10 8.33 36.48; 3.43 0.26 36.28; 2.81 5.13 36.14; 4.37 3.13 35.89; 2.72 2.02 35.34; 0.01 6.92 35.36; 1.07 0.90 34.77; 2.62 8.68 34.56; 2.02 3.80 34.43; 4.40 5.46 34.23; 1.70 6.65 34.18; 4.74 8.31 33.95; 5.32 3.43 33.86; 3.78 1.44 33.62; 0.03 0.34 33.05; 2.72 5.22 33.02; 1.70 8.98 32.48; 0.11 7.03 32.19; 0.72 2.13 32.14; 3.76 3.76 31.93; 1.04 5.00 31.84; 3.42 6.62 31.62; 2.84 1.73 31.60; 4.40 9.48 31.33; 2.72 8.41 30.75; 0.02 3.54 30.72; 1.04 7.34 30.15; 2.63 5.36 29.86; 2.03 0.46 29.85; 4.40 2.08 29.63; 1.70 3.33 29.52; 4.74 4.95 29.31; 5.33 0.05 29.30; 3.75 7.80 29.02; 0.02 6.74 28.42; 2.73 1.86 28.43; 1.69 5.66 27.84; 0.12 3.67 27.55; 0.72 8.53 27.53; 3.77 0.40 27.35; 1.06 1.65 27.22; 3.42 3.28 27.01; 2.84 8.12 27.00; 4.40 6.16 26.69; 2.72 5.07 26.12; 0.01 0.20 26.13; 1.06 3.96 25.53; 2.61 2.04 25.24; 2.01 6.86 25.23; 4.38 8.50 25.02; 1.67 9.76 24.88; 4.73 1.61 24.71; 5.31 6.47 24.63; 3.74 4.46 24.40; -0.01 3.39 23.80; 2.70 8.25 23.84; 1.70 2.39 23.16; 0.09 0.32 22.97; 0.69 5.14 22.95; 3.79 6.80 22.75; 1.01 8.02 22.63; 3.41 9.66 22.37; 2.80 4.77 22.37; 4.39 2.72 22.07; 2.71 1.67 21.49; 0.01 6.48 21.43; 0.99 0.62 20.94; 2.57 8.27 20.77; 2.03 3.36 20.13; 4.38 4.94 20.55; 1.91 6.18 20.73; 4.63 7.78 20.02; 5.26 3.00 19.99; 3.75 1.23 19.77; 5.30 9.68 19.30; 2.81 5.13 19.26; 1.47 8.31 18.86; 0.54 1.45 18.17; 3.90 4.03 17.82; 2.60 2.11 17.99; 5.38 2.39 6.10; 4.04 3.93 6.01; 1.31 0.83 6.00; 2.68 2.37 6.18; 0.05 9.71 7.48; 2.63 0.03 7.43; 2.73 4.73 7.42; 5.31 4.79 7.49; 3.94 6.38 7.48; 1.28 3.19 7.43; 4.08 1.57 7.43; 1.41 8.12 7.48; 5.38 7.25 8.51; 2.68 2.38 8.78; 1.35 0.75 8.88; 4.04 8.88 8.80; 1.31 5.63 8.80; 4.00 4.02 8.88; 5.39 2.39 8.94; 2.68 7.25 8.98; 5.40 4.73 10.29; 2.68 4.95 10.33; 2.67 9.56 10.27; 5.37 0.04 10.33; 3.90 1.59 10.33; 1.17 8.03 10.30; 4.18 6.49 10.30; 1.45 3.19 10.33; 5.39 2.38 11.62; 2.67 7.26 11.60; 1.30 5.60 11.81; 4.05 4.06 11.80; 1.36 0.72 11.78; 4.01 8.92 11.79; 5.38 7.26 11.96; 2.68 2.40 11.97; -0.01 9.59 13.23; 2.70 0.08 13.30; 2.66 4.71 13.25; 5.36 4.95 13.32; 3.88 6.48 13.26; 1.16 3.18 13.27; 4.18 1.63 13.27; 1.46 8.04 13.27; 5.38 7.23 14.60; 2.68 2.43 14.57; 1.33 0.78 14.73; 4.12 8.93 14.71; 1.32 5.60 14.76; 4.02 4.06 14.78; 5.38 2.39 14.97; 2.68 7.23 14.88; -0.01 4.80 16.20; 2.66 4.95 16.22; 2.69 9.51 16.05; 5.37 0.23 16.21; 3.83 1.61 16.14; 1.11 8.10 16.19; 4.15 6.49 16.26; 1.43 3.24 16.14; 2.70 7.37 17.44; 1.32 5.68 17.71; 4.04 8.95 17.57; 5.36 7.24 17.87"}, "notes_on_the_results": {"warnings": ["The two sides' outermost atoms pass each other by 0.1 Å, so the interface isn't quite abrupt."]}, "run_times": ["structure search with the learned potential PET-MAD and D3 (164 atoms): 369 s on 16 vCPUs (AMD EPYC).", "r²SCAN+rVV10 relaxation of the stack in our DFT code (164 atoms): 535 s on 32 vCPUs (AMD EPYC).", "r²SCAN+rVV10 gating of the stack with frozen ions in our DFT code, 2 runs (164 atoms): 609 to 615 s each on 32 vCPUs (AMD EPYC).", "r²SCAN+rVV10 gating of the stack with relaxed ions in our DFT code (164 atoms): 1,829 s on 60 vCPUs (AMD EPYC).", "r²SCAN+rVV10 dielectric response of the bulk crystal in our DFT code (20 atoms): 73 s on 16 vCPUs (AMD EPYC)."]}